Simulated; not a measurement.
{"series": "dmap* + H2O2* → Hdmap* + OOH* (Hdmap is 1-dimethylamino-2-propanol, C5H13NO) (dmap is 1-dimethylamino-2-propoxide, C5H12NO), on the clean faces of conductors", "what_changes": "the face", "about": "These values are gathered from the members' own records, and the series may have further members that aren't given here. A pair of members is compared in the methods that have both. The methods disagree on it if two put it in opposite orders, each by more than any stated margin, and it's otherwise too close to tell if one is within that margin. Signs are counted likewise. A percentage is null where the mean size is within the margin. Agreement between methods doesn't show that they're right.", "quantities": [{"quantity": "the barrier, as the rise from the reactants to the highest of them, the top and the products, in eV", "methods_and_checks": ["Plane-wave PAW DFT. rev-vdW-DF2 made the structures and vibrations, from starts that learned potentials proposed, and r²SCAN+rVV10, optB88-vdW and RPBE are single points on those structures. optB88-vdW is close kin to rev-vdW-DF2, so their agreement shows little, and RPBE has no dispersion, so it binds large fragments too weakly. A star marks what is adsorbed. Each fragment is alone in its cell on a clean face, where a film that grows is crowded and rough. Energies are electronic, with no zero-point energy unless they say so. Against 15 barriers of small molecules on Ru, Rh, Ir and NiAl, derived from measurements (three are those of functionals that match molecular beams, one of them RPBE), the mean absolute error was 0.41 eV (46% of the mean size) in rev-vdW-DF2, 0.50 (55%) in r²SCAN+rVV10, 0.35 (39%) in optB88-vdW and 0.16 (18%) in RPBE. On average rev-vdW-DF2 put the 7 from the gas 0.56 eV (77%) too low, the 5 splittings on the surface 0.29 eV (31%) too low and the 3 recombinations 0.28 eV (22%) too high. In rev-vdW-DF2, 29 differences between them of over 0.2 eV (0.87 on average) were 58% off, and 86% had the right sign. So rev-vdW-DF2 missed our pass mark (0.2 eV and 25%, with differences under 50% off and 85% right in sign). RPBE met it. Trends between faces are barely tested. No measured case had a halogen, a precursor or a large ligand, or was on Mo or a silicide."], "members": [{"member": "Cu(111)", "rev-vdW-DF2": 0.19, "r²SCAN+rVV10": 0.27, "optB88-vdW": 0.17, "RPBE": 0.22}, {"member": "Ni(111)", "note": "In DFT a rough band between a minimum of the reactants and one of the products showed no saddle above both, so the top is the highest minimum on it. Further bonds part past its top. ", "rev-vdW-DF2": 0.24, "r²SCAN+rVV10": 0.3, "optB88-vdW": 0.21, "RPBE": 0.39}], "agreement": {"margin": 0.05, "all methods but RPBE": {"on_each_member's_sign": {"agree": 2, "disagree": 0}, "on_each_pair's_order": {"agree": 0, "disagree": 0, "too_close_to_tell": 1}}, "all methods": {"on_each_member's_sign": {"agree": 2, "disagree": 0}, "on_each_pair's_order": {"agree": 0, "disagree": 0, "too_close_to_tell": 1}}, "r²SCAN+rVV10 against rev-vdW-DF2": {"on_each_member's_sign": {"agree": 2, "disagree": 0}, "on_each_pair's_order": {"agree": 0, "disagree": 0, "too_close_to_tell": 1}, "mean_difference": 0.07, "mean_absolute_difference_as_percent_of_the_mean_size": 32.6, "mean_absolute_difference_in_changes_between_members_as_percent_of_their_mean_size": null}, "optB88-vdW against rev-vdW-DF2": {"on_each_member's_sign": {"agree": 2, "disagree": 0}, "on_each_pair's_order": {"agree": 0, "disagree": 0, "too_close_to_tell": 1}, "mean_difference": -0.025, "mean_absolute_difference_as_percent_of_the_mean_size": 11.6, "mean_absolute_difference_in_changes_between_members_as_percent_of_their_mean_size": null}, "RPBE against rev-vdW-DF2": {"on_each_member's_sign": {"agree": 2, "disagree": 0}, "on_each_pair's_order": {"agree": 0, "disagree": 0, "too_close_to_tell": 1}, "mean_difference": 0.09, "mean_absolute_difference_as_percent_of_the_mean_size": 41.9, "mean_absolute_difference_in_changes_between_members_as_percent_of_their_mean_size": null}}}]}